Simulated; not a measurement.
{"formula": "ScMnRh6", "space_group": "P4/mmm", "property": "Bader charges", "method": {"name": "r²SCAN, with Bader's analysis of the density", "program": "our DFT code", "known_error": "In our tests on over 100 crystals, our DFT code's and VASP's mean charges of an element differed by 0.01 e in the median, and by about 0.3 e at most, in perchlorates, where our DFT code's match a calculation with all the electrons."}, "notes": ["A Bader charge is not an oxidation state: in a salt it's usually smaller, and in an alloy it also counts how the atoms share the space.", "Our own script averages the atoms' charges, and gives any maximum of the density on a bond between two like atoms of a non-metal or metalloid to those atoms.", "Electrons between the atoms, as in an electride, count as an atom's unless the density has a maximum there.", "The remaining notes are on the crystal's structure and ground state.", "r²SCAN can give a metal moments that are too large, or that the real one lacks, and can choose the wrong order."], "values": {"mean_charges_e": {"Sc": 1.6, "Mn": 0.93, "Rh": -0.42}, "mean_basin_volumes_Å3": {"Sc": 9.1, "Mn": 9.9, "Rh": 15.9}}, "structure": {"cell": {"a": 5.453, "c": 3.84}, "sites": [["Sc", "1a", 0, 0, 0], ["Mn", "1c", 0.5, 0.5, 0], ["Rh", "2f", 0, 0.5, 0], ["Rh", "4k", 0.2565, 0.2565, 0.5]], "relaxed_in": "r²SCAN", "starting_structure": "a calculated one from the Alexandria database"}, "ground_state": {"method": "r²SCAN", "program": "our DFT code", "energy_above_hull_meV_per_atom": 24, "magnetic_order": "antiferromagnetic"}, "run_times": {"this_property": ["Our DFT code, r²SCAN single point with Bader charges (16 atoms, 400 k-points, spin-polarised): 41 s on 16 vCPUs (AMD EPYC)."]}}